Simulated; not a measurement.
{"series": "N2H4* + F* → NH2NH* + HF* on Ir(111)", "what_changes": "the layer that covers the face", "about": "These values are gathered from the members' own records, and the series may have further members that aren't given here. A pair of members is compared in the methods that have both. The methods disagree on it if two put it in opposite orders, each by more than any stated margin, and it's otherwise too close to tell if one is within that margin. Signs are counted likewise. A percentage is null where the mean size is within the margin. Agreement between methods doesn't show that they're right.", "quantities": [{"quantity": "the top above the reactants, in eV", "methods_and_checks": ["Plane-wave PAW DFT. rev-vdW-DF2 made the structures and vibrations, from starts that learned potentials proposed, and r²SCAN+rVV10, optB88-vdW and RPBE are single points on those structures. optB88-vdW is close kin to rev-vdW-DF2, so their agreement shows little. RPBE has no dispersion, so it binds large fragments too weakly, to the slab and to each other. A star marks what is adsorbed. Energies are electronic, with no zero-point energy unless they say so. PET-MAD ran with D3 dispersion. A covered cell keeps its whole layer, and no barrier to getting through that is counted. Against 15 barriers of small molecules on Ru, Rh, Ir and NiAl, derived from measurements (three are those of functionals that match molecular beams, one of them RPBE), the mean absolute error was 0.41 eV (46% of the mean size) in rev-vdW-DF2, 0.50 (55%) in r²SCAN+rVV10, 0.35 (39%) in optB88-vdW and 0.16 (18%) in RPBE. On average rev-vdW-DF2 put the 7 from the gas 0.56 eV (77%) too low, the 5 splittings on the surface 0.29 eV (31%) too low and the 3 recombinations 0.28 eV (22%) too high. In rev-vdW-DF2, 29 differences between them of over 0.2 eV (0.87 on average) were 58% off, and 86% had the right sign. So rev-vdW-DF2 missed our pass mark (0.2 eV and 25%, with differences under 50% off and 85% right in sign). RPBE met it. Trends between faces are barely tested. No measured case had a halogen, a precursor or a large ligand, or was on Mo or a silicide. That check is of clean faces. Among spectators only two values were checked, water's binding among O on Ru and CO's barrier to burning among O on Rh (with 0.44 of a layer, against the measured 0.5), and the mean absolute error was 0.18 eV (20% of the mean size) in rev-vdW-DF2, 0.33 (37%) in r²SCAN+rVV10, 0.18 (21%) in optB88-vdW and 0.27 (30%) in RPBE. These are too few for a pass."], "members": [{"member": "none", "rev-vdW-DF2": -0.02, "r²SCAN+rVV10": 0.09, "optB88-vdW": -0.02, "RPBE": -0.2}, {"member": "F*, 8 in the cell, or 7.8 a nm²", "note": "Its own record lists doubts.", "rev-vdW-DF2": 0.65, "r²SCAN+rVV10": 0.69, "optB88-vdW": 0.65, "RPBE": 0.56}, {"member": "F*, 12 in the cell, or 11.6 a nm²", "note": "Its own record lists doubts.", "rev-vdW-DF2": 0.65, "r²SCAN+rVV10": 0.66, "optB88-vdW": 0.68, "RPBE": 0.7}], "agreement": {"margin": 0.05, "all methods but RPBE": {"on_each_member's_sign": {"agree": 2, "disagree": 0, "too_close_to_tell": 1}, "on_each_pair's_order": {"agree": 2, "disagree": 0, "too_close_to_tell": 1}}, "all methods": {"on_each_member's_sign": {"agree": 2, "disagree": 1}, "on_each_pair's_order": {"agree": 2, "disagree": 0, "too_close_to_tell": 1}}, "r²SCAN+rVV10 against rev-vdW-DF2": {"on_each_member's_sign": {"agree": 2, "disagree": 0, "too_close_to_tell": 1}, "on_each_pair's_order": {"agree": 2, "disagree": 0, "too_close_to_tell": 1}, "mean_difference": 0.0533, "mean_absolute_difference_as_percent_of_the_mean_size": 12.1, "mean_absolute_difference_in_changes_between_members_as_percent_of_their_mean_size": 14.9}, "optB88-vdW against rev-vdW-DF2": {"on_each_member's_sign": {"agree": 2, "disagree": 0, "too_close_to_tell": 1}, "on_each_pair's_order": {"agree": 2, "disagree": 0, "too_close_to_tell": 1}, "mean_difference": 0.01, "mean_absolute_difference_as_percent_of_the_mean_size": 2.3, "mean_absolute_difference_in_changes_between_members_as_percent_of_their_mean_size": 4.5}, "RPBE against rev-vdW-DF2": {"on_each_member's_sign": {"agree": 2, "disagree": 0, "too_close_to_tell": 1}, "on_each_pair's_order": {"agree": 2, "disagree": 0, "too_close_to_tell": 1}, "mean_difference": -0.0733, "mean_absolute_difference_as_percent_of_the_mean_size": 24.2, "mean_absolute_difference_in_changes_between_members_as_percent_of_their_mean_size": 34.3}}}]}